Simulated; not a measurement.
{"formula": "LaPd2Si2", "space_group": "I4/mmm", "property": "core-level binding energy in X-ray photoemission", "of": {"line": "Si 2p3/2"}, "method": {"name": "HSE06 without the valence electrons' spin–orbit coupling, with a core electron lifted to the Fermi level on one atom in a supercell of 40 atoms, and the valence electrons relaxed (ΔSCF)", "program": "dft", "known_error": "In our tests without moments, this calculation in HSE06 missed 25 measured lines of B to Ti by 0.45 eV on average, mostly on the low side."}, "notes": ["The energies are the calculation's own, with no measured line to set their scale. In the supercell, the DFT code's search for a lower state of the electrons was off. Satellites, vibrations and surfaces are left out."], "values": {"binding_energy_from_the_fermi_level_eV": 98.81, "counted_from": "the Fermi level"}, "structure": {"cell": {"a": 4.293, "c": 9.927}, "sites": [["La", "2a", 0, 0, 0], ["Pd", "4d", 0, 0.5, 0.25], ["Si", "4e", 0, 0, 0.3786]], "relaxed_in": "r²SCAN", "starting_structure": "a calculated one from the Materials Project"}, "ground_state": {"method": "r²SCAN", "program": "dft", "energy_above_hull_meV_per_atom": 0, "magnetic_order": "none"}, "notes_on_the_results": {"notes": ["The same calculation in plain r²SCAN gives 100.46 eV. Part of that difference is the core's own, and alike in all of the element's crystals.", "The energies include −0.08 eV, by which a finer search of the k-points moves their zero in the ground state's own functional."]}, "run_times": {"this_property": ["HSE06 single point (5 atoms, 256 k-points): 26 s on 16 vCPUs (AMD EPYC).", "HSE06 ΔSCF core-level binding energy from a ground state and a spin-polarised core-hole run (40 atoms, 32 k-points): 18 min on 32 vCPUs (AMD EPYC).", "r²SCAN single point (5 atoms, 256 k-points): 5 s on 4 vCPUs (AMD EPYC).", "r²SCAN ΔSCF core-level binding energy from a ground state and a spin-polarised core-hole run (40 atoms, 32 k-points): 2.3 min on 16 vCPUs (AMD EPYC).", "Together these used 10 vCPU-hours."]}}